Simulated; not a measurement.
{"property": "core-level binding energies and their shifts (XPS)", "surface": "amorphous SiO₂ with 4.1 OH per nm²", "species": "What this step leaves on the surface.", "step": "Later ligand exchange, on amorphous SiO₂ with 4.1 OH per nm²: first Si(nPr)(OMe)₃ binds at O–H and loses OMe as MeOH; and in this step the grafted group loses OMe as MeOH to another O–H", "equation": "O–H* + O–Si(nPr)(OMe)₂* → (O)₂Si(nPr)(OMe)* + MeOH", "notation": "A star marks what is bound to the surface. The atoms before a grafted atom count the surface's hydrogens that its ligands have taken, and it may be bonded to more. nPr is propyl and OMe is methoxo.", "molecules": ["Si(nPr)(OMe)₃, trimethoxy(propyl)silane", "MeOH, methanol"], "structure_from": "r²SCAN+rVV10 in our DFT code relaxed it, after a search with a learned potential. In that functional the step's energy is +0.70 eV, where a negative one is downhill. That doesn't show that the step occurs, and the product may have lower forms.", "series": ["Core levels after a step on amorphous SiO₂ with 4.1 OH per nm²: first Si(nPr)L₃ binds at O–H and loses L as HL; and in this step the grafted group loses L as HL to another O–H, changing the ligand L", "Core levels after a step on amorphous SiO₂ with 4.1 OH per nm²: first a precursor of Si binds at O–H and loses OMe as MeOH; and in this step the grafted group loses OMe as MeOH to another O–H, changing the rest of the precursor", "Core levels after a step on amorphous SiO₂ with 4.1 OH per nm²: Si(nPr)(OMe)₃ loses one OMe after another, the first as it arrives from the gas, changing the number of ligands already lost"], "slab": "The slab was cut from a glass that the learned potential PET-MAD-S 1.6 quenched from the melt, and that r²SCAN+rVV10 relaxed to zero stress. Its lower part is held, and the cut bonds there are capped with H or OH. That potential chose which silanols to condense, and annealed the top, and r²SCAN+rVV10 then chose among several forms. Here its cell has 61 O, 30 Si, 20 H and 4 C in all, on 1.45 nm², which makes 0.69 of the added species per nm². This is one patch of 1.5 nm² of one glass, whose sites differ from each other and from other patches'. It has strained small rings, and hollows about 5 Å deep. The clean face is metastable, as a rearranged form of a slab of 101 atoms lies about 1.6 eV lower in r²SCAN+rVV10.", "definition": "A binding energy is the energy that takes one electron out of that atom's core shell, with the other electrons relaxed and the nuclei held, as in the main line of an X-ray photoelectron spectrum (XPS). It counts from the clean face's vacuum level, with the substrate's own lines held where they are on the clean face, as spectra are aligned in practice. A measured spectrum counts from the sample's Fermi level, and so lies several eV lower, so it's the distances between the lines here, the substrate's included, that compare with one. A shift is this line less the other, so that a positive one is a higher binding energy. Its initial-state part is the change in the depth of the shell's Kohn–Sham level without a hole, and its final-state part is the rest, which is negative where the hole is better screened. Satellites, multiplets and vibrations are left out.", "method": "Plane-wave PAW DFT in VASP 6.6.1, in r²SCAN, HSE06 and PBEsol, all on that one structure, with a cutoff of 450 eV, real-space projectors, Gaussian smearing of 0.05 eV, the Γ point, and the Coulomb kernel cut off across the vacuum. The PAW files are O, Si_GW, H and C. Each energy is the difference of two self-consistent total energies, with and without the hole (ΔSCF). The hole is spherical and has no spin, and the rest of the core is frozen. The runs have no spin. The electron leaves the slab. Our own classical correction turns the thin slab, with a hole in every cell, into a thick solid with one hole. It treats the hole as a charge in a layered dielectric (after Komsa and Pasquarello, Phys. Rev. Lett. 110, 095505, 2013), whose permittivity is the slab's own answer to a field in r²SCAN. With a hole the bands' fillings are held, with few or no empty bands, so VASP's warnings of too few bands and of their order are expected. The energy is minimised until a step gains under 3 meV, or for at most 16 steps (twice, if those still gain over 30), in PBEsol from the ground state's orbitals, and then in each other functional from the last one's. That aims at the state which grows out of the ground state, though where the hole pulls an empty level down, electrons can drift into it. Charges are Bader's, from critic2, and count the hole's own. They're only a rough guide to a shift, since a hole makes its atom's basin swell, and the border between two atoms of one element moves easily. So a species' gain of Bader electrons overstates what the hole draws from the slab, most of all where its atom is bonded to the surface. A bond here is a distance within about 0.4 Å of the sum of two covalent radii. For H that is 0.3 Å, so a line's fragment may be named without an H that bridges to the surface.", "scale": "The calculation gives only differences, so each functional is made to match one measured line of each element, which no shift depends on: Si 2p3/2 at 107.1 eV in SiH4 gas (our estimate from the 107.3 eV that Ozaki et al., 2016 give for Si 2p, which we take for the doublet's centre); O 1s at 539.9 eV in H2O gas (as given by Ozaki et al., 2016); C 1s at 290.84 eV in CH4 gas (as given by Wang and Chong, 2025).", "known_errors": "Our lab check was on OH, water and small molecules on oxides, half of them on TiO₂. r²SCAN missed 14 measured shifts between two lines of one element in one sample by 0.30 eV on average, or 11% of their mean size (HSE06 by 0.31 eV and PBEsol by 0.29 eV), and by 1.1 at most, and had the right sign in 14 of the 14 of 0.2 eV or more. It missed 4 distances between lines of unlike elements by 0.34 eV on average, or 0.16% (HSE06 by 0.26 eV and PBEsol by 0.53 eV), and by 0.5 at most. That met our own marks. It had no case like this one, with such a species on this sort of substrate, so these values' errors may be larger. On the molecules by which we chose the PAW files, r²SCAN's shifts differed on average from those of all-electron PySCF, whose whole core relaxes, by 0.18 eV for Si (7%; 6 molecules; 0.11 eV in the final-state part alone), 0.03 eV for O (2%; 8 molecules; 0.05 eV in the final-state part alone) and 0.05 eV for C (1%; 10 molecules; 0.03 eV in the final-state part alone). In tests on a few insulators and semiconductors, a line moved by 0.03 eV on average and 0.16 at most with the holes twice as far apart, at the same coverage (21 holes, in PBEsol); by 0.03 eV on average and 0.10 at most with a thicker slab (9 holes, in PBEsol); by 0.01 eV on average and 0.08 at most with a finer k-mesh (15 holes, in PBEsol); by 0.03 eV on average and 0.13 at most with a cutoff of 600 eV and exact projectors (9 holes, in r²SCAN). Between our thin slabs of one compound, the distance of the substrate's own lines from each other varies by up to about 0.4 eV (0.7 in SrTiO₃). No shift of a surface species from a free molecule was checked against measurements, and such a one also has the error of the face's vacuum level. The lines are for this coverage, and include the field of the species in the other cells. In three PBEsol tests outside metals, a quarter of the coverage moved a line by 0.14 to 0.37 eV, or 14 to 27% of the species' change to the vacuum level. A line also depends on its structure: bonds 0.02 Å shorter moved one molecule's Hf 4f by 0.22 eV.", "substrate": {"about": "Its own lines are of a hole on one atom near the clean slab's middle, which is only 5 Å under its outermost atoms, moved by their initial-state shifts to the mean of that element's atoms there.", "binding_energy_eV": {"Si 2p3/2": {"r²SCAN": 108.86, "HSE06": 108.91, "PBEsol": 108.59}, "O 1s": {"r²SCAN": 538.2, "HSE06": 538.17, "PBEsol": 538.16}}, "standard_deviation_of_those_atoms'_levels_in_r²SCAN_eV": {"Si": 0.18, "O": 0.16}, "electronic_permittivity_in_the_slab's_middle_in_r²SCAN": 2.3, "change_of_the_vacuum_level_from_the_clean_face's_in_r²SCAN_eV": -0.48}, "lines": [{"line": "Si 2p3/2", "atom": "Si1", "which_is": "Si in C4H10OSi, bonded to O and C, and to 2 O of the surface", "atoms_like_it_with_itself": 1, "bond_lengths_ang": {"O": [1.63], "C": [1.84], "surface O": [1.63, 1.67]}, "height_over_the_clean_face's_outermost_heavy_atom_ang": 0.5, "binding_energy_eV": {"r²SCAN": 108.14, "HSE06": 108.19, "PBEsol": 107.98}, "shifts": [{"from": "the substrate's own line", "eV": {"r²SCAN": -0.72, "HSE06": -0.72, "PBEsol": -0.61}, "initial-state_part_in_r²SCAN_eV": -0.68, "final-state_part_in_r²SCAN_eV": -0.04}, {"from": "free Si(nPr)(OMe)3's Si bonded to 3 O and C", "eV": {"r²SCAN": 1.01, "HSE06": 1.02, "PBEsol": 0.95}, "initial-state_part_in_r²SCAN_eV": 1.64, "final-state_part_in_r²SCAN_eV": -0.63}], "in_r²SCAN": {"bader_charge_without_and_with_the_hole_e": [3.09, 2.91], "species'_gain_of_bader_electrons_with_the_hole": 0.37, "correction_for_the_hole's_images_already_included_eV": 2.48}}, {"line": "O 1s", "atom": "O2", "which_is": "O in C4H10OSi, bonded to C and Si", "atoms_like_it_with_itself": 1, "bond_lengths_ang": {"C": [1.44], "Si": [1.63]}, "hydrogen_bonds": ["accepted from O, 2.00 Å from the H"], "height_over_the_clean_face's_outermost_heavy_atom_ang": 0.7, "binding_energy_eV": {"r²SCAN": 538.47, "HSE06": 538.45, "PBEsol": 538.53}, "shifts": [{"from": "the substrate's own line", "eV": {"r²SCAN": 0.27, "HSE06": 0.28, "PBEsol": 0.37}, "initial-state_part_in_r²SCAN_eV": 0.18, "final-state_part_in_r²SCAN_eV": 0.09}, {"from": "free Si(nPr)(OMe)3's O bonded to C and Si", "eV": {"r²SCAN": 0.68, "HSE06": 0.7, "PBEsol": 0.64}, "initial-state_part_in_r²SCAN_eV": 1.42, "final-state_part_in_r²SCAN_eV": -0.74}], "in_r²SCAN": {"bader_charge_without_and_with_the_hole_e": [-1.4, -0.79], "species'_gain_of_bader_electrons_with_the_hole": 0.12, "correction_for_the_hole's_images_already_included_eV": 2.5}}, {"line": "C 1s", "atom": "C3", "which_is": "C in C4H10OSi, bonded to 3 H and O", "atoms_like_it_with_itself": 1, "bond_lengths_ang": {"H": [1.09, 1.09, 1.09], "O": [1.44]}, "height_over_the_clean_face's_outermost_heavy_atom_ang": 1.8, "binding_energy_eV": {"r²SCAN": 292.48, "HSE06": 292.52, "PBEsol": 292.38}, "shifts": [{"from": "free Si(nPr)(OMe)3's C bonded to 3 H and O (the mean of 3 such atoms, at 292.16 eV in r²SCAN, which lie from 292.09 to 292.29)", "eV": {"r²SCAN": 0.32, "HSE06": 0.33, "PBEsol": 0.28}, "initial-state_part_in_r²SCAN_eV": 0.93, "final-state_part_in_r²SCAN_eV": -0.61}], "in_r²SCAN": {"bader_charge_without_and_with_the_hole_e": [0.47, -0.59], "species'_gain_of_bader_electrons_with_the_hole": 0.09, "correction_for_the_hole's_images_already_included_eV": 2.56}}, {"line": "C 1s", "atom": "C4", "which_is": "C in C4H10OSi, bonded to 2 H, C and Si", "atoms_like_it_with_itself": 1, "bond_lengths_ang": {"H": [1.1, 1.1], "C": [1.53], "Si": [1.84]}, "height_over_the_clean_face's_outermost_heavy_atom_ang": 2.0, "binding_energy_eV": {"r²SCAN": 290.22, "HSE06": 290.28, "PBEsol": 290.28}, "shifts": [{"from": "free Si(nPr)(OMe)3's C bonded to 2 H, C and Si", "eV": {"r²SCAN": 0.44, "HSE06": 0.45, "PBEsol": 0.38}, "initial-state_part_in_r²SCAN_eV": 1.0, "final-state_part_in_r²SCAN_eV": -0.56}], "in_r²SCAN": {"bader_charge_without_and_with_the_hole_e": [-0.73, -1.41], "species'_gain_of_bader_electrons_with_the_hole": 0.11, "correction_for_the_hole's_images_already_included_eV": 2.6}}, {"line": "C 1s", "atom": "C5", "which_is": "C in C4H10OSi, bonded to 2 H and 2 C", "atoms_like_it_with_itself": 1, "bond_lengths_ang": {"H": [1.09, 1.09], "C": [1.52, 1.53]}, "height_over_the_clean_face's_outermost_heavy_atom_ang": 3.0, "binding_energy_eV": {"r²SCAN": 290.84, "HSE06": 290.87, "PBEsol": 290.84}, "shifts": [{"from": "free Si(nPr)(OMe)3's C bonded to 2 H and 2 C", "eV": {"r²SCAN": 0.26, "HSE06": 0.28, "PBEsol": 0.21}, "initial-state_part_in_r²SCAN_eV": 0.74, "final-state_part_in_r²SCAN_eV": -0.48}], "in_r²SCAN": {"bader_charge_without_and_with_the_hole_e": [0.07, -1.08], "species'_gain_of_bader_electrons_with_the_hole": 0.07, "correction_for_the_hole's_images_already_included_eV": 2.68}}, {"line": "C 1s", "atom": "C6", "which_is": "C in C4H10OSi, bonded to 3 H and C", "atoms_like_it_with_itself": 1, "bond_lengths_ang": {"H": [1.09, 1.09, 1.09], "C": [1.52]}, "height_over_the_clean_face's_outermost_heavy_atom_ang": 4.3, "binding_energy_eV": {"r²SCAN": 290.65, "HSE06": 290.68, "PBEsol": 290.64}, "shifts": [{"from": "free Si(nPr)(OMe)3's C bonded to 3 H and C", "eV": {"r²SCAN": 0.23, "HSE06": 0.24, "PBEsol": 0.19}, "initial-state_part_in_r²SCAN_eV": 0.63, "final-state_part_in_r²SCAN_eV": -0.4}], "in_r²SCAN": {"bader_charge_without_and_with_the_hole_e": [0.06, -1.11], "species'_gain_of_bader_electrons_with_the_hole": 0.06, "correction_for_the_hole's_images_already_included_eV": 2.78}}, {"line": "O 1s", "atom": "O7", "which_is": "surface O bonded to Si, and to Si of the species", "atoms_like_it_with_itself": 2, "bond_lengths_ang": {"Si": [1.62], "species Si": [1.63]}, "height_over_the_clean_face's_outermost_heavy_atom_ang": -0.3, "binding_energy_eV": {"r²SCAN": 538.18, "HSE06": 538.16, "PBEsol": 538.17}, "shifts": [{"from": "the substrate's own line", "eV": {"r²SCAN": -0.02, "HSE06": -0.01, "PBEsol": 0.01}, "initial-state_part_in_r²SCAN_eV": -0.09, "final-state_part_in_r²SCAN_eV": 0.07}], "in_r²SCAN": {"bader_charge_without_and_with_the_hole_e": [-1.61, -0.9], "range_of_the_like_atoms'_initial-state_shifts_from_this_one_eV": [0.0, 0.22], "correction_for_the_hole's_images_already_included_eV": 2.39}}], "agreement_of_the_functionals": {"shifts_whose_sign_they_agree_on": 8, "shifts_whose_sign_they_disagree_on": 0, "other_shifts_within_0.1_eV_of_zero_in_one_or_more": 1, "their_mean_span": "0.07 eV, or 16% of the shifts' mean size"}, "clean_face's_top_atoms'_binding_energies_in_r²SCAN_eV": ["O bonded to H and Si, 0.0 Å deep: 537.80", "O bonded to H and Si, 0.4 Å deep: 538.92", "Si bonded to 4 O, 1.7 Å deep: 108.88", "O bonded to 2 Si, 2.8 Å deep: 538.15"], "structure": {"about": "In Å, with z along the outward normal. The atoms with lines are numbered, and the rest of the species and the slab's nearest atoms follow.", "cell_ang": [[12.048, 0.0, 0.0], [-0.184, 12.041, 0.0], [0.0, 0.0, 26.0]], "atoms": ["Si1 0.00 0.00 0.00", "O2 0.26 -1.59 0.24", "C3 -0.27 -2.35 1.34", "C4 -0.30 0.93 1.56", "C5 0.85 0.87 2.57", "C6 0.55 1.65 3.84", "O7 1.32 0.55 -0.80", "H 1.39 1.61 4.54", "H 0.35 2.70 3.62", "H -0.32 1.24 4.35", "H 1.76 1.27 2.10", "H 1.08 -0.17 2.82", "H -1.23 0.57 2.03", "H -0.51 1.97 1.29", "H -0.76 -3.24 0.94", "H 0.55 -2.64 1.99", "H -1.00 -1.78 1.91", "Si 1.37 1.80 -1.82", "O -1.27 0.25 -1.04", "H 1.37 -3.10 -0.45", "O -0.12 2.41 -1.95", "O 2.37 2.95 -1.22", "O 1.89 1.31 -3.29", "O -2.67 -2.01 -0.52", "H -2.42 -1.09 -0.67", "O -1.08 -3.82 -1.79", "O 1.42 -3.98 -0.86", "Si -1.54 1.60 -1.93", "Si -2.48 -2.96 -1.80", "O -2.68 2.47 -1.21", "Si 0.47 -4.11 -2.16"]}, "run_times": ["the ground state of a slab in VASP, in PBEsol and then r²SCAN and then HSE06, with its answer to a field (115 atoms): 1,195 s on 16 vCPUs (AMD EPYC).", "a core hole of a slab in VASP, in PBEsol and then r²SCAN and then HSE06, 7 runs (115 atoms): 453 to 911 s each on 16 vCPUs (AMD EPYC, Intel Xeon)."]}